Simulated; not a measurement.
{"formula": "Pd", "space_group": "Fm-3m", "property": "the elastic constants, and the bulk, shear and Young's moduli", "method": {"name": "small strains, starting from the crystal as relaxed in MS2", "program": "VASP 6.6.1", "run_in": "MS2", "as_run": ["VASP strained the relaxed crystal, in MS2."], "in_general": "The cell is strained slightly along each independent direction, its atoms are relaxed, and the elastic constants are read from the stresses, in the ground state's own method and magnetic order. The moduli are Hill's means for a dense polycrystal at 0 K. They say how a perfect crystal gives at first, and nothing of when it yields or breaks. Our DFT code, VASP or ABINIT gives the forces and stresses, and our own scripts fit the constants to them. Outside our DFT code they also relax the atoms, and they correct VASP's stress for its cutoff.", "caveats": ["In our tests on magnetic metals, MS2's runs in VASP on one structure settled in states up to 0.17 eV per atom apart."]}, "notes": ["VASP strained the relaxed crystal, in MS2."], "structure": {"cell": {"a": 3.885}, "sites": [["Pd", "4a", 0, 0, 0]], "relaxed_in": "MS2", "starting_structure": "a measured one from the Crystallography Open Database"}, "values": {"bulk_modulus_in_GPa": 202, "shear_modulus_in_GPa": 65, "Young's_modulus_in_GPa": 175}, "notes_on_the_results": {"notes": ["Elastic constants in GPa (atoms relaxed under strains of about 2%): C₁₁ = 260, C₁₂ = 173, C₄₄ = 84.0.", "A polycrystal, by Hill's mean: bulk modulus 202 GPa, shear modulus 64.7 GPa, Young's modulus 175 GPa, Poisson's ratio 0.36."]}, "run_times": {"this_calculation": ["The learned potential PET-OMat, finite-difference Hessian to precondition DFT's relaxation, 3 runs (1 atom): 1 s each on 4 vCPUs (AMD EPYC), summing to 3 s.", "VASP, MS2 relaxation in a fixed cell for the elastic constants, 2 runs (1 atom, 30×30×30 k-mesh, spin-polarised, 1 step): 3.9 to 5.9 min each on 32 vCPUs (AMD EPYC).", "VASP, MS2 relaxation in a fixed cell for the elastic constants (1 atom, 30×30×30 k-mesh, spin-polarised, 1 step): 91 s on 16 vCPUs (AMD EPYC).", "Together these used 5.6 vCPU-hours."]}}